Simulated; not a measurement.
{"formula": "C8H10K4O13", "space_group": "C2", "property": "Seebeck coefficient against doping and temperature", "of": {"carriers": "holes"}, "method": {"name": "Boltzmann equation at a constant relaxation time, on HSE06's bands with spin–orbit coupling, as our own script fitted them to its levels and r²SCAN's", "program": "The DFT code and BoltzTraP2 26.3.1", "known_error": "In our only tests with gaps over 1 eV in r²SCAN, on three oxides and TiCoSb, whose gaps reach 2.2 eV, it fell short of all 14 measured coefficients, typically by a third. Our checks add no k-points between the lines that a note describes, so a value can occasionally be off by several times what they show, above all where many bands cross near an edge, as in a supercell."}, "notes": ["Each mass is that of one parabolic band with as many holes and the same conductivity or Seebeck coefficient.", "The values without an axis are for grains of all orientations side by side. In so low a symmetry the axes are the conductivity's principal ones, which are found anew at each doping and temperature.", "While one sign of carrier conducts, the coefficient depends on how the relaxation time changes with energy, and not on its length. The second set of values has scattering in proportion to the density of states, which in doped crystals missed measurements by more, nearly always falling short, and sometimes had the wrong sign.", "The highest power factor is sought among the dopings of 10¹⁷ to 10²¹ per cm³ that give the coefficient the carriers' own sign, and leave the Fermi level within 0.5 eV of the gap.", "Doping only moves the Fermi level in the static crystal's bands, which is crude at 10²¹ per cm³. Phonon drag and polarons are left out, and whether the crystal can be so doped or so heated isn't calculated.", "The remaining notes are on the crystal's structure and ground state.", "The gap in r²SCAN+rVV10 is typically 20 to 30% too narrow, by our tests."], "caution": "Some of these results are doubtful; see the notes after them.", "structure": {"cell": {"a": 15.364, "b": 4.975, "c": 12.489, "beta": 127.84}, "sites": [["K", "4c", 0.1203, 0, 0.3873], ["K", "4c", 0.16, 0.4742, 0.1581], ["H", "4c", 0.0266, 0.9735, 0.9642], ["H", "4c", 0.0163, 0.4726, 0.599], ["H", "4c", 0.1123, 0.9523, 0.6303], ["H", "4c", 0.1424, 0.2594, 0.8114], ["H", "4c", 0.2048, 0.947, 0.0246], ["C", "4c", 0.0582, 0.5706, 0.8336], ["C", "4c", 0.0948, 0.5778, 0.669], ["C", "4c", 0.1417, 0.4799, 0.8114], ["C", "4c", 0.1687, 0.5019, 0.6299], ["O", "2a", 0, 0.0955, 0], ["O", "4c", 0.0379, 0.4811, 0.2478], ["O", "4c", 0.0762, 0.8583, 0.6625], ["O", "4c", 0.0896, 0.7352, 0.9283], ["O", "4c", 0.1816, 0.2556, 0.6205], ["O", "4c", 0.2108, 0.6902, 0.6089], ["O", "4c", 0.2485, 0.5857, 0.9072]], "relaxed_in": "r²SCAN+rVV10", "starting_structure": "a measured one from the Crystallography Open Database"}, "values": {"net_doping_per_cm3": [1e+18, 1e+19, 1e+20, 1e+21], "seebeck_coefficient_microvolt_per_K": {"300 K": [709, 510, 313, 119], "600 K": [761, 562, 364, 164], "900 K": [785, 587, 388, 187]}, "seebeck_coefficient_with_scattering_by_density_of_states_microvolt_per_K": {"300 K": [671, 473, 276, 94], "600 K": [740, 542, 344, 148], "900 K": [772, 573, 375, 175]}, "seebeck_coefficient_by_axis_microvolt_per_K": {"best conducting": {"300 K": [716, 517, 319, 123], "600 K": [763, 565, 366, 166], "900 K": [783, 584, 386, 183]}, "second": {"300 K": [707, 509, 311, 114], "600 K": [750, 552, 353, 150], "900 K": [780, 582, 384, 184]}, "third": {"300 K": [685, 487, 290, 114], "600 K": [774, 575, 378, 188], "900 K": [804, 606, 408, 210]}}, "conductivity_over_relaxation_time_1e18_per_ohm_m_s": {"300 K": [0.0035, 0.035, 0.35, 3.0], "600 K": [0.0023, 0.023, 0.23, 2.0], "900 K": [0.0017, 0.017, 0.17, 1.5]}, "conductivity_over_relaxation_time_by_axis_1e18_per_ohm_m_s": {"best conducting": {"300 K": [0.0058, 0.058, 0.57, 5.1], "600 K": [0.004, 0.04, 0.39, 3.5], "900 K": [0.0029, 0.029, 0.29, 2.6]}, "second": {"300 K": [0.0033, 0.033, 0.33, 2.8], "600 K": [0.0021, 0.021, 0.21, 1.8], "900 K": [0.0015, 0.015, 0.14, 1.3]}, "third": {"300 K": [0.0015, 0.015, 0.15, 1.0], "600 K": [0.00096, 0.0096, 0.095, 0.84], "900 K": [0.00076, 0.0076, 0.075, 0.7]}}, "fermi_level_below_the_valence_band_top_eV": {"300 K": [-0.16, -0.1, -0.04, 0.04], "600 K": [-0.37, -0.25, -0.13, 0.0], "900 K": [-0.6, -0.42, -0.24, -0.05]}, "conductivity_mass_in_electron_masses": {"300 K": [7.9, 8.0, 8.1, 9.5], "600 K": [12, 12, 12, 14], "900 K": [17, 17, 17, 19]}, "seebeck_mass_in_electron_masses": {"300 K": [5.3, 5.3, 5.2, 4.5], "600 K": [4.0, 4.0, 3.9, 3.5], "900 K": [3.2, 3.2, 3.2, 2.9]}, "highest_power_factor_over_relaxation_time_1e10_W_per_m_K2_s": {"300 K": 5.1, "600 K": 5.7, "900 K": 5.3}, "doping_at_that_power_factor_per_cm3": {"300 K": 5e+20, "600 K": 7e+20, "900 K": 9e+20}, "seebeck_coefficient_at_that_power_factor_microvolt_per_K": {"300 K": 183, "600 K": 194, "900 K": 201}, "gap_of_these_bands_eV": 6.32}, "ground_state": {"method": "r²SCAN+rVV10", "program": "dft", "energy_above_hull_meV_per_atom": 124, "magnetic_order": "none"}, "notes_on_the_results": {"notes": ["The holes are so heavy that they may hop rather than move in bands, which the calculation assumes.", "The bands are r²SCAN's, corrected by a fit to HSE06's own levels at 41 k-points. Near the edges the fit misses a point that is left out of it by about 1 meV, on average.", "The bands have a gap of 6.32 eV, against a gap of 5.02 eV in r²SCAN with spin–orbit coupling.", "Within 0.3 eV of their top, the valence bands have maxima at the zone-boundary point k = (1, 0, −0.5) (one valley) and at the zone-boundary point k = (1, 0, 0) (one valley, 0.09 eV lower). Here k is in the reciprocal axes of the conventional cell. Valleys with a barrier of under 15 meV between them count as one. Where two bands cross, the interpolation can make the crossing look like a valley.", "The sums count the calculated bands' states within 1.2 eV of the band edges, with BoltzTraP2's limit on the Fermi function's argument (fd._FD_XMAX) set to 60. For the second set, our script finds the mean squared velocity at each energy in bins of 0.005 meV, on up to eight randomly shifted k-meshes.", "BoltzTraP2 interpolated the bands from 490 k-points that symmetry leaves distinct, and misses further points near the edges by about 1 meV. The crystal's lattice planes lie up to 9.9 Å apart, so each k-point near a band edge was put on a line of 16 across the zone, at right angles to those planes. As a check, the sums were repeated with lines of half as many, and with a Fourier series that is smoother from one line to the next, each time with other random shifts. That changes the given tables of Seebeck coefficients and conductivities by 2% or less, with a coefficient's size taken as at least 86 μV/K and at most 500."]}, "run_times": {"this_property": ["r²SCAN single point (35 atoms, 30 k-points): 21 s on 4 vCPUs (AMD EPYC).", "r²SCAN single point (35 atoms, 108 k-points): 15 s on 16 vCPUs (AMD EPYC).", "r²SCAN single point with band energies, 2 runs (35 atoms, 30 k-points): 19 s (bands at 36 k-points) and 24 s (bands at 82 k-points) on 16 vCPUs (AMD EPYC).", "r²SCAN+SOC single point with band energies, 4 runs (35 atoms, 30 k-points): from 16 s (bands at 4 k-points) to 61 s (bands at 43 k-points) on 16 vCPUs (AMD EPYC), summing to 2.2 min.", "Gaussian-process model of a hybrid's correction to the bands, 3 runs: 1 to 2 s each on 4 vCPUs (AMD EPYC), summing to 4 s.", "HSE06+SOC single point with band energies, 5 runs (35 atoms, 24 k-points, bands at 6 k-points, light settings): 2.9 to 4.8 min each on 32 vCPUs (Intel Xeon), summing to 18 min.", "r²SCAN+SOC single point with band energies, 5 runs (35 atoms, 30 k-points): from 2.8 min to 7.5 min (both of those: bands at 92 k-points) on 16 vCPUs (Intel Xeon), summing to 22 min.", "BoltzTraP2, band interpolation and Boltzmann transport, 3 runs (35 atoms, 30 bands): from 50 s to 64 s (both of those: 490 irreducible k-points) on 4 vCPUs (AMD EPYC), summing to 2.8 min.", "BoltzTraP2, band interpolation and search for valleys (35 atoms, 30 bands, 35 irreducible k-points): 6 s on 4 vCPUs (AMD EPYC).", "Together these used 16 vCPU-hours."]}}